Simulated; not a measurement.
{"formula": "Ti1.25Sc3.75Ge3", "space_group": "P6_3/mcm", "property": "random alloy", "of": {"alloy": "(Ti1-xScx)5Ge3", "x": 0.75}, "method": {"name": "r²SCAN on a special quasirandom cell of 64 atoms, at 0 K and without the entropy of mixing", "program": "The DFT code, and icet 4.0 for the arrangement", "known_error": "We have no test on such alloys, and in our tests on eight alloys of two metals, the mixing energy missed the measured or fitted one by 17 meV per atom on average, and by 48 in Cu–Au."}, "notes": ["Neither end member was found to have moments, and the cell was calculated without spin.", "Ti is spread evenly over 2 kinds of site, though real atoms may prefer one.", "The formation energy is relative to hcp Sc (ferromagnetic in r²SCAN, unlike the real metal; the moments lower that metal by about 40 meV per Sc atom), ω-Ti (lower in r²SCAN than its usual form) and diamond Ge."], "values": {"mixing_energy_meV_per_atom": 48.4, "interaction_parameter_eV_per_shared_site": 0.413, "formation_energy_eV_per_atom": -0.828, "density_g_per_cm3": 4.87, "volume_Å3_per_atom": 19.01, "volume_above_vegards_law_percent": -0.2}, "structure": {"cell": {"a": 7.843, "c": 5.709}, "sites": [[{"Ti": 0.25, "Sc": 0.75}, "4d", "1/3", "2/3", 0], [{"Ti": 0.25, "Sc": 0.75}, "6g", 0.2444, 0, 0.25], ["Ge", "6g", 0.6091, 0, 0.25]], "relaxed_in": "r²SCAN", "starting_structure": "one between the relaxed Ti5Ge3 and Sc5Ge3, both begun in the structure of Ti5Ge3, which is a measured one from the Crystallography Open Database"}, "ground_state": {"method": "r²SCAN", "program": "dft", "energy_above_hull_meV_per_atom": 48}, "notes_on_the_results": {"notes": ["The mixing energy takes the end members on the cell's own k-points, and would be 48.5 meV per atom with them on their usual meshes. In our tests on small cells of metals, the k-points left errors of up to 4 meV per atom in the mixing energy.", "The structure is the supercell's average, in Ti5Ge3's symmetry, and the atoms lie up to 0.17 Å from its sites. A learned potential took the relaxation's first steps, and DFT finished it."]}, "run_times": {"this_property": ["r²SCAN single point, 10 runs (16 atoms): from 8 s (175 k-points, light settings) to 38 s (175 k-points, spin-polarised, light settings) on 4 vCPUs (AMD EPYC), summing to 3.4 min.", "r²SCAN single point, 3 runs (spin-polarised, light settings): from 9 s (16 atoms, 175 k-points) to 50 s (32 atoms, 100 k-points) on 16 vCPUs (AMD EPYC), summing to 96 s.", "r²SCAN relaxation (16 atoms, 175 k-points, 5 steps): 8 s on 16 vCPUs (AMD EPYC).", "r²SCAN single point with band energies (16 atoms, 216 k-points, bands at 104 k-points): 13 s on 16 vCPUs (AMD EPYC).", "The learned potential PET-MAD, first guess at the structure, which DFT may not use (16 atoms): 12 s on 4 vCPUs (AMD EPYC).", "r²SCAN single point, 7 runs (16 atoms): from 13 s (150 k-points, light settings) to 45 s (150 k-points, spin-polarised, light settings) on 4 vCPUs (AMD EPYC), summing to 3.2 min.", "r²SCAN single point, 9 runs: from 11 s (16 atoms, 441 k-points) to 4.0 min (64 atoms, 84 k-points) on 16 vCPUs (AMD EPYC), summing to 8.0 min.", "r²SCAN relaxation, 2 runs (5 steps): 10 s (16 atoms, 175 k-points) and 4.3 min (64 atoms, 40 k-points) on 16 vCPUs (AMD EPYC).", "r²SCAN single point with band energies (16 atoms, 175 k-points, bands at 92 k-points): 15 s on 16 vCPUs (AMD EPYC).", "The learned potential PET-MAD, relaxations of the shaken end members, with the choice of their supercell (64 atoms): 23 s on 4 vCPUs (Intel Xeon).", "icet and the learned potential PET-MAD, search for a special quasirandom structure, and its relaxation to start DFT from (64 atoms): 29 s on 4 vCPUs (Intel Xeon).", "Together these used 4.4 vCPU-hours.", "Its runs, timed or not, include those on its pure end members."]}}